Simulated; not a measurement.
{"formula": "YScCu3", "space_group": "Cmcm", "property": "plasma frequency and Fermi velocity", "method": {"name": "r²SCAN", "program": "The DFT code and BoltzTraP2 26.3.1", "known_error": "In our tests on 28 metals, its plasma frequencies missed the measured ones by 13% in the median and were mostly too high, most of all in the magnets Fe and FeSn, at 1.7 and 2.6 times the measured."}, "notes": ["BoltzTraP2 interpolated the bands from 527 irreducible k-points. The sums over the Fermi surface are at 300 K, without spin–orbit coupling. The plasma frequency is Drude's, unscreened. All electrons are taken to have one mean free path λ, which isn't calculated. Correlations that make electrons heavier are left out."], "values": {"plasma_frequency_eV": 3.98, "rms_fermi_velocity_1e5_m_per_s": 3.97, "resistivity_times_mean_free_path_1e-16_ohm_m2": 13.3, "lowest_plasma_frequency_eV": 3.0, "highest_plasma_frequency_eV": 4.94, "resistivity_times_mean_free_path_along_best_axis_1e-16_ohm_m2": 8.81, "resistivity_times_mean_free_path_along_worst_axis_1e-16_ohm_m2": 25.9}, "structure": {"cell": {"a": 3.499, "b": 24.509, "c": 4.193}, "sites": [["Y", "4c", 0, 0.0751, 0.25], ["Sc", "4c", 0, 0.7924, 0.25], ["Cu", "4c", 0, 0.3765, 0.25], ["Cu", "4c", 0, 0.4753, 0.25], ["Cu", "4c", 0, 0.6786, 0.25]], "relaxed_in": "r²SCAN", "starting_structure": "a calculated one from the Alexandria database"}, "ground_state": {"method": "r²SCAN", "program": "dft", "energy_above_hull_meV_per_atom": 30, "magnetic_order": "none"}, "notes_on_the_results": {"notes": ["The plasma frequency is 4.94 eV along c, 3.76 along a and 3.00 along b, with a root mean square of 3.98. On their own k-mesh, these sums have 0.69 states per eV and atom at the Fermi level.", "The resistivity times λ is 8.81 × 10⁻¹⁶ Ω m² along c, 13.8 along a and 25.9 along b, with a harmonic mean of 13.3."]}, "run_times": {"this_property": ["r²SCAN single point with band energies, 5 runs (10 atoms, 384 k-points): from 12 s (bands at 527 k-points) to 18 s (bands at 239 k-points) on 16 vCPUs, summing to 74 s.", "BoltzTraP2, band interpolation and Boltzmann transport, 3 runs (10 atoms, 11 bands): from 4 s (96 irreducible k-points) to 8 s (527 irreducible k-points) on 4 vCPUs (AMD EPYC), summing to 17 s.", "Together these used 21 vCPU-minutes."]}}